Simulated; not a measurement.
{"formula": "YMn2Al10", "space_group": "Cmcm", "property": "altermagnetism and spin splitting", "method": {"name": "r²SCAN", "program": "dft", "known_error": "Its classing of a given order agreed with a second analysis for all 137 antiferromagnets in our tests, so it is as sure as the calculated order and structure."}, "notes": ["The remaining notes are on the crystal's structure and ground state.", "r²SCAN can give a metal moments that are too large, or that the real one lacks, and can choose the wrong order."], "values": {"is_altermagnet": false, "largest_spin_moment_within_a_sphere_μB": 2.43, "best_other_order_less_best_altermagnet_meV_per_magnetic_atom": -70}, "structure": {"cell": {"a": 8.996, "b": 10.251, "c": 9.076}, "sites": [["Y", "4c", 0, 0.1273, 0.25], ["Mn", "8d", 0.25, 0.25, 0], ["Al", "8e", 0.2284, 0, 0], ["Al", "8f", 0, 0.1552, 0.5977], ["Al", "8f", 0, 0.3758, 0.0431], ["Al", "8g", 0.1522, 0.629, 0.25], ["Al", "8g", 0.23, 0.3644, 0.25]], "relaxed_in": "r²SCAN", "starting_structure": "a calculated one from the Alexandria database"}, "ground_state": {"method": "r²SCAN", "program": "dft", "energy_above_hull_meV_per_atom": 0, "magnetic_order": "antiferromagnetic"}, "notes_on_the_results": {"notes": ["In the calculated order, spins are opposed in all of the Mn–Mn pairs at 4.50 Å and in all at 4.54 Å. The real crystal's pattern can be another.", "It isn't an altermagnet, since a translation takes one spin's atoms to the other's, which makes the two spins' bands the same at every k-point. Of the orders that were searched, the best altermagnet lies 70 meV per Mn higher. That compares the best order of each sort on the structure and k-points of the search's rougher runs, and so leaves out what each gains by relaxing."]}}